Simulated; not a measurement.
{"formula": "Cu2MgSiS4", "space_group": "Pmn2_1", "property": "a U for most anions' p and metals' d shells, and the gap", "method": {"name": "ACBN0, starting from the crystal as relaxed in r²SCAN", "program": "Octopus 16.4; Quantum ESPRESSO 7.5", "run_in": "PBEsol+U by ACBN0", "as_run": ["Octopus calculated a U, less its J, for each shell below, from its own orbitals and occupations by ACBN0, self-consistently in PBEsol, without spin or spin–orbit coupling and with no atom moved."], "by_quantity": ["band gap: PBEsol with ACBN0's U's"], "in_general": "ACBN0 gives most anions' p shells and most metals' filled or filling d shells a U, from their Hartree–Fock energy, self-consistently in PBEsol without spin–orbit coupling. Its orbitals aren't orthogonalised, which can change gaps by 1 eV. A magnet starts from its ground state's order, and its orbitals' states aren't searched. On 67 crystals, four magnetic, our tests missed measured gaps by 0.5 eV on average, and by up to 2.4. Octopus calculates the U's and the bands, and Quantum ESPRESSO checks the gap with the same U's. Our own scripts read the gaps from them."}, "notes": ["Octopus calculated a U, less its J, for each shell below, from its own orbitals and occupations by ACBN0, self-consistently in PBEsol, without spin or spin–orbit coupling and with no atom moved.", "The band edges were sought on the k-mesh, and at the ground state's own edges and nearest valleys."], "values": {"band_gap_by_ACBN0_in_eV": 2.7, "mean_U_of_the_most_electronegative_anion's_p_shell_by_ACBN0_in_eV": 3.0}, "structure": {"cell": {"a": 7.543, "b": 6.406, "c": 6.17}, "sites": [["Cu", "4b", 0.2479, 0.1766, 0], ["Mg", "2a", 0, 0.3439, 0.4897], ["Si", "2a", 0, 0.678, 0.9919], ["S", "2a", 0, 0.3587, 0.889], ["S", "2a", 0, 0.6953, 0.3389], ["S", "4b", 0.2284, 0.8379, 0.8691]], "relaxed_in": "r²SCAN", "starting_structure": "a measured one from the Crystallography Open Database"}, "notes_on_the_results": {"notes": ["Hubbard U: Cu 3d 5.34, S1 3p 3.20, S2 3p 3.00 and S3 3p 2.99 eV. No other shell gets one. A state counts towards a U by its share on that shell, so the U is smaller, often by half, where the shell's band mixes with another.", "Band gap: those U's give 2.70 eV (Quantum ESPRESSO, which checks it, gives 2.72 eV). It is direct. In plain PBEsol, on the same structure, the gap is 1.66 eV."]}, "run_times": {"this_calculation": ["Octopus, PBEsol ACBN0 self-consistent DFT+U ground state with a second run without U (16 atoms, 32 k-points, 36×38×44 real-space grid): 26 min on 16 vCPUs (AMD EPYC)."]}}